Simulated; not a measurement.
{"formula": "InGa7As8", "space_group": "F-43m", "property": "Seebeck coefficient against doping and temperature", "of": {"carriers": "electrons"}, "method": {"name": "Boltzmann equation at a constant relaxation time, on r²SCAN's bands with spin–orbit coupling", "program": "The DFT code and BoltzTraP2 26.3.1", "known_error": "In our tests on 18 doped crystals with gaps under 1 eV in r²SCAN, it missed 76 measured coefficients by 24 μV/K in the median, and nine in ten by under 100."}, "notes": ["BoltzTraP2 interpolated the bands from 59 k-points that symmetry leaves distinct, and misses further points near the edges by about 1 meV.", "Each mass is that of one parabolic band with as many electrons and the same conductivity or Seebeck coefficient. Those are of the electrons alone, and count the undoped crystal's own among them.", "While one sign of carrier conducts, the coefficient depends on how the relaxation time changes with energy, and not on its length. The second set of values has scattering in proportion to the density of states, which in doped crystals missed measurements by more, nearly always falling short, and sometimes had the wrong sign.", "Doping only moves the Fermi level in the static crystal's bands, which is crude at 10²¹ per cm³. Phonon drag and polarons are left out, and whether the crystal can be so doped or so heated isn't calculated."], "caution": "Some of these results are doubtful; see the notes after them.", "values": {"net_doping_per_cm3": [1e+18, 1e+19, 1e+20, 1e+21], "seebeck_coefficient_microvolt_per_K": {"300 K": [-126, -40, null, null], "600 K": [-210, -82, null, null], "900 K": [-260, -138, null, null]}, "seebeck_coefficient_with_scattering_by_density_of_states_microvolt_per_K": {"300 K": [-75, -7, null, null], "600 K": [-142, -19, null, null], "900 K": [-188, -41, null, null]}, "conductivity_over_relaxation_time_1e18_per_ohm_m_s": {"300 K": [0.49, 3.3, null, null], "600 K": [0.43, 3.1, null, null], "900 K": [0.39, 2.7, null, null]}, "undoped_seebeck_coefficient_microvolt_per_K": {"600 K": -359, "900 K": -227}, "undoped_seebeck_coefficient_with_scattering_by_density_of_states_microvolt_per_K": {"600 K": -446, "900 K": -285}, "undoped_conductivity_over_relaxation_time_1e18_per_ohm_m_s": {"600 K": 0.012, "900 K": 0.14}, "undoped_carriers_of_each_sign_per_cm3": {"600 K": 2.3e+16, "900 K": 3.2e+17}, "fermi_level_above_the_conduction_band_bottom_eV": {"300 K": [0.07, 0.27, null, null], "600 K": [0.03, 0.25, null, null], "900 K": [-0.03, 0.21, null, null]}, "conductivity_mass_in_electron_masses": {"300 K": [0.057, 0.086, null, null], "600 K": [0.066, 0.092, null, null], "900 K": [0.079, 0.1, null, null]}, "seebeck_mass_in_electron_masses": {"300 K": [0.048, 0.062, null, null], "600 K": [0.052, 0.066, null, null], "900 K": [0.062, 0.084, null, null]}, "highest_power_factor_over_relaxation_time_1e10_W_per_m_K2_s": {"300 K": 0.79, "600 K": 6.3, "900 K": 21}, "doping_at_that_power_factor_per_cm3": {"300 K": 9e+17, "600 K": 5e+19, "900 K": 8e+19}, "seebeck_coefficient_at_that_power_factor_microvolt_per_K": {"300 K": -133, "600 K": -83, "900 K": -135}, "with_a_coefficient_of_at_least_100_microvolt_per_K": {"highest_power_factor_over_relaxation_time_1e10_W_per_m_K2_s": {"600 K": 2.2}, "doping_at_that_power_factor_per_cm3": {"600 K": 3e+18}, "seebeck_coefficient_at_that_power_factor_microvolt_per_K": {"600 K": -132}}, "gap_of_these_bands_eV": 0.57}, "structure": {"cell": {"a": 11.448}, "sites": [["In", "4a", 0, 0, 0], ["Ga", "4b", 0.5, 0.5, 0.5], ["Ga", "24g", 0.0001, 0.25, 0.25], ["As", "16e", 0.1298, 0.1298, 0.1298], ["As", "16e", 0.625, 0.625, 0.625]], "relaxed_in": "r²SCAN", "starting_structure": "an ordered model of a disordered alloy, made by putting other elements into a structure from the Materials Project or the Crystallography Open Database and relaxing it with the learned potential PET-OMat"}, "ground_state": {"method": "r²SCAN", "program": "dft", "energy_above_hull_meV_per_atom": 14, "magnetic_order": "none"}, "notes_on_the_results": {"notes": ["The undoped crystal's own electrons and holes change the coefficient by 10 μV/K or more up to 10¹⁸ per cm³ at 900 K, and the second set's often at heavier doping and lower temperature too. Those values hang on the gap, and on giving electrons and holes the same relaxation time. r²SCAN usually makes a gap too narrow. HSE06 gives these bands a gap of 1.00 eV.", "The bands have a gap of 0.57 eV, against a gap of 0.68 eV without spin–orbit coupling.", "Within 0.3 eV of their bottom, the conduction bands have minima at Γ (one valley).", "The undoped values hang on the gap, and the coefficient above all on the assumption that electrons and holes have the same relaxation time. At 600 K they hold only for a perfect crystal, since a real one's defects can outnumber so few carriers. At 300 K the gap is too wide for the sums to give them.", "A null Seebeck coefficient at one doping is where the Fermi level would lie over 0.5 eV beyond the gap, which wasn't calculated.", "The highest power factor is sought among the dopings of 10¹⁷ to 10²¹ per cm³ that give the coefficient the carriers' own sign, and leave the Fermi level within 0.5 eV of the gap. At 600 and 900 K it is still rising at one of those limits. At 600 K its coefficient is under 100 μV/K in size, so the carriers' own conduction of heat would leave a poor thermoelectric.", "The remaining notes are on the crystal's structure and ground state.", "At its size, the gap in r²SCAN is typically 20 to 40% too narrow, by our tests, and can be under half the real one."]}, "run_times": {"this_property": ["r²SCAN+SOC single point with band energies, 4 runs (16 atoms, 4×4×4 k-mesh): from 21 s (bands at 7 k-points) to 44 s (bands at 40 k-points) on 16 vCPUs (AMD EPYC), summing to 2.2 min.", "BoltzTraP2, band interpolation and Boltzmann transport (16 atoms, 26 bands, 59 irreducible k-points): 8 s on 4 vCPUs (AMD EPYC).", "BoltzTraP2, band interpolation and search for valleys (16 atoms, 26 bands, 59 irreducible k-points): 7 s on 4 vCPUs (AMD EPYC).", "Together these used 36 vCPU-minutes."]}}